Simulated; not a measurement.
{"formula": "Zr2MnZn3", "space_group": "R-3m", "property": "electric field gradients and quadrupole couplings", "method": {"name": "r²SCAN", "program": "dft", "known_error": "In our tests on 74 crystals, none a known magnet or with a U, 83 quadrupole couplings lay typically 10% from the measured ones, but small ones can be far off, and in four salts with nearly degenerate d orbitals Fe's Mössbauer splittings were mostly 1.6 to 3 times too large."}, "notes": ["The gradients are for atoms at rest. Vzz is the tensor's principal value of largest size. A coupling is the size of eQVzz/h, for the isotope's tabulated quadrupole moment Q (Stone, IAEA, INDC(NDS)-0833, 2021).", "The gradients are those of the magnetic state, whose order, uneven filling of the orbitals or slight distortion can give a site a gradient or an asymmetry that the structure's symmetry forbids. Where it makes a site's atoms differ, the largest is given. An NQR line leaves out the hyperfine field of that order, which would split it.", "The remaining notes are on the crystal's structure and ground state.", "r²SCAN can give a metal moments that are too large, or that the real one lacks, and can choose the wrong order."], "caution": "Some of these results are doubtful; see the notes after them.", "structure": {"cell": {"a": 5.199, "c": 12.846}, "sites": [["Zr", "6c", 0, 0, 0.3723], ["Mn", "3a", 0, 0, 0], ["Zn", "9d", 0.5, 0, 0.5]], "relaxed_in": "r²SCAN", "starting_structure": "a calculated one from the Alexandria database"}, "values": {"sites": {"Zr": {"Vzz_1e21_V_per_m2": 3.21, "asymmetry": 0.0, "isotope": "91Zr", "quadrupole_coupling_size_MHz": 13.7, "highest_NQR_line_MHz": 4.1}, "Mn": {"Vzz_1e21_V_per_m2": 1.76, "asymmetry": 0.0, "Vzz_axis": "along c", "isotope": "55Mn", "quadrupole_coupling_size_MHz": 14.1, "highest_NQR_line_MHz": 4.23}, "Zn": {"Vzz_1e21_V_per_m2": 2.47, "asymmetry": 0.93, "isotope": "67Zn", "quadrupole_coupling_size_MHz": 7.29, "highest_NQR_line_MHz": 1.95}}}, "ground_state": {"method": "r²SCAN", "program": "dft", "energy_above_hull_meV_per_atom": 0, "magnetic_order": "antiferromagnetic"}, "notes_on_the_results": {"notes": ["By Löwdin's projections, Mn's d orbitals hold 5.64 electrons, and dxy + dx²−y² − (dxz + dyz)/2 − dz² is −0.01, with z along the axis of Vzz. These counts move charge from anions to cations, so they compare only between sites with like neighbours, and to about 0.03 electron. A positive imbalance makes Vzz more positive, but uneven p orbitals, which aren't counted, often outweigh it.", "At Zr and Zn, a coarser mesh of k-points may change the gradient by up to a quarter, or by 0.04 × 10²¹ V/m² where it is small.", "Where the asymmetry is near 1, Vzz's sign and axis say little."]}, "run_times": {"this_property": ["r²SCAN single point with electric field gradients, 2 runs (12 atoms, spin-polarised): 13 s (500 k-points) and 23 s (864 k-points) on 16 vCPUs (AMD EPYC).", "r²SCAN single point (12 atoms, 500 k-points, spin-polarised): 17 s on 16 vCPUs (AMD EPYC).", "Together these used 14 vCPU-minutes."]}}